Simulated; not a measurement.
{"formula": "GeTe", "space_group": "R3m", "property": "a dopant's or impurity's charge states, levels and formation energy", "of": {"defect": "Si on Te's site"}, "series": ["Guests on Te's site in GeTe (R3m)", "Si on Te's site in different crystals"], "results": {"r²SCAN+rVV10": {"method": {"name": "r²SCAN+rVV10 supercell at one k-point, searched from several starting structures in PBEsol, corrected for its size, and set against HSE06's band edges, with the energies of the states that are stable or nearly so from a larger supercell of 100 atoms at four k-points", "program": "VASP 6.6.1 for the supercells and the alignment of the band edges, and our DFT code for the host's permittivities, gap in HSE06 and competing phases, with our own scripts for the search, the relaxations and the size correction", "known_error": "As it's run here, against 16 measured levels of s and p elements on a site (12 in Si or Ge), this method was 0.09 eV off on average, or 7% of the gap (34% at worst), where guessing mid-gap is 31% off. That passed our mark. It gave no value for 2 more. For impurities of all sorts it missed our pass mark in Ge, since it lacked over a fifth of the levels and it often mistook the change from one guest to another: 29 levels were 24% of the gap off on average, and mostly too high. The tests of the method as it's run here weren't blind: the calculation, and our rules for which values count, were refined after results on those cases had been seen, though nothing was fitted to them. Formation energies were checked only for 8 interstitial 3d metals in Si, and were 0.43 eV (16%) from measured ones on average, and mostly too low.", "formation_energies": "They are VASP's, all raised by 0.01 eV, which is our DFT code's difference from it on single points at a charge of −2, each with its own elements. That is because VASP's PAW files here are lighter."}, "values": {"host_band_gap_in_HSE06_eV": 0.72, "stable_charges": [0, -1, -2], "further_charges_may_be_stable": true, "transition_levels": [{"charges": "0/-1", "rests_on": "a hydrogen-like model with r²SCAN's band mass", "above_valence_band_eV": 0.0, "below_conduction_band_eV": 0.72, "kind": "shallow acceptor"}, {"charges": "-1/-2", "rests_on": "a hydrogen-like model with r²SCAN's band mass", "above_valence_band_eV": 0.0, "below_conduction_band_eV": 0.72, "kind": "shallow acceptor"}], "formation_energy_with_fermi_level_at_valence_band_top_eV": {"0": 1.83, "-1": 1.83, "-2": 1.83}, "formation_energy_with_fermi_level_in_mid_gap_eV": 1.11, "growth_for_these_energies": {"favours_the_defect": "most", "chemical_potentials_from_elements_at_0_K_eV": {"Si": -0.11, "Te": -0.08}, "in_equilibrium_with": ["elemental Ge", "solid Si₂Te₃ from our own calculations"]}}, "bader_charges": {"method": "Bader's partition of r²SCAN+rVV10's density in our DFT code, on VASP's structures and spins, in units of e. They are usually much smaller than formal charges.", "by_the_cell's_charge": {"−2": {"guest": -0.23, "atom_that_it_replaces": -0.39, "nearest_neighbours": [{"element": "Ge", "count": 6, "mean_charge": 0.26, "in_the_perfect_crystal": 0.39}]}}}, "second_code": {"method": "Our DFT code repeated the stable states in r²SCAN+rVV10 as single points on VASP's structures and spins, with its own PAW files and its own energies of the elements. It then searched each for a lower electronic state, with the spin free and the atoms held. The structures, the band edges, any change in a larger supercell and any hydrogen-like estimate are taken from the first calculation, so those aren't checked.", "formation_energy_from_the_elements_in_mid_gap": {"VASP_eV": 1.08, "dft_eV": 1.09, "difference_as_percent": 0.7}, "search_by_charge": {"−2": "It found no state more than 0.05 eV lower."}}}, "HSE06": {"method": {"name": "HSE06 supercell at one k-point, with the atoms relaxed from where r²SCAN+rVV10 left them after a search in PBEsol, and corrected for its size, with r²SCAN+rVV10's changes of energy in a larger supercell of 100 atoms at four k-points", "program": "Our DFT code, after the semilocal runs in VASP 6.6.1, with our own scripts for the search, the relaxations and the size correction", "known_error": "As it's run here, against 18 measured levels of s and p elements on a site (13 in Si or Ge), this method was 0.08 eV off on average, or 9% of the gap (36% at worst), and mostly too high, where guessing mid-gap is 32% off. That passed our mark. For impurities of all sorts it missed our pass mark in Ge, since it lacked over a fifth of the levels and it often mistook the change from one guest to another: 30 levels were 24% of the gap off on average, and mostly too high. The tests of the method as it's run here weren't blind: the calculation, and our rules for which values count, were refined after results on those cases had been seen, though nothing was fitted to them."}, "values": {"host_band_gap_eV": 0.72, "stable_charges": [0, -1, -2], "further_charges_may_be_stable": true, "transition_levels": [{"charges": "0/-1", "rests_on": "a hydrogen-like model with r²SCAN's band mass", "above_valence_band_eV": 0.0, "below_conduction_band_eV": 0.72, "kind": "shallow acceptor"}, {"charges": "-1/-2", "rests_on": "a hydrogen-like model with r²SCAN's band mass", "above_valence_band_eV": 0.0, "below_conduction_band_eV": 0.72, "kind": "shallow acceptor"}]}}, "DD-RSH-CAM": {"method": {"name": "DD-RSH-CAM supercell at one k-point, with the atoms relaxed from where r²SCAN+rVV10 left them after a search in PBEsol, and corrected for its size, with r²SCAN+rVV10's changes of energy in a larger supercell of 100 atoms at four k-points", "program": "Our DFT code, after the semilocal runs in VASP 6.6.1, with our own scripts for the search, the relaxations and the size correction", "known_error": "As it's run here, against 16 measured levels of s and p elements on a site (13 in Si or Ge), this method was 0.10 eV off on average, or 10% of the gap (42% at worst), and mostly too high, where guessing mid-gap is 31% off. That passed our mark. It gave no value for 2 more. For impurities of all sorts it missed our pass mark in Ge, since it lacked over a fifth of the levels and it often mistook the change from one guest to another: 30 levels were 23% of the gap off on average, and mostly too high. The tests of the method as it's run here weren't blind: the calculation, and our rules for which values count, were refined after results on those cases had been seen, though nothing was fitted to them."}, "values": {"host_band_gap_eV": 0.54, "stable_charges": [0, -1, -2], "further_charges_may_be_stable": true, "transition_levels": [{"charges": "0/-1", "rests_on": "a hydrogen-like model with r²SCAN's band mass", "above_valence_band_eV": 0.0, "below_conduction_band_eV": 0.54, "kind": "shallow acceptor"}, {"charges": "-1/-2", "rests_on": "a hydrogen-like model with r²SCAN's band mass", "above_valence_band_eV": 0.0, "below_conduction_band_eV": 0.54, "kind": "shallow acceptor"}]}}}, "agreement": "The functionals r²SCAN+rVV10, HSE06 and DD-RSH-CAM agree that this defect can turn negative (an acceptor level), and that it is stable at a charge of 0, −1 and −2. A level counts here however deep it is, and needn't dope the crystal. Further charges may be stable in each. Of the levels that can be compared, (0/−1) differs most: r²SCAN+rVV10, HSE06 and DD-RSH-CAM make it shallow by the same hydrogen-like model, and differ by under 1% of the gap. These results aren't independent: the hybrids start from r²SCAN+rVV10's structures and spins, or from each other's, and try no other charge, and r²SCAN+rVV10 takes HSE06's band edges.", "formation_energy_from_the_elements_in_mid_gap": {"about": "The guest comes from its element at 0 K, and any atom that it replaces returns to its own, so no compound limits their chemical potentials. The Fermi level is in the middle of HSE06's gap, and each method has its own lowest charge there. The elements have r²SCAN's structures and magnetic orders in each method, but for weak moments and moves worth under 0.05 eV, and any change that r²SCAN found in a larger supercell is added in each. Unless it's noted otherwise, the r²SCAN and rev-vdW-DF2 values are VASP's, shifted by our DFT code's difference from it on single points in r²SCAN. The HSE06 value comes from the same code and supercells as its levels, with no dispersion forces. The rev-vdW-DF2 value comes from single points in VASP on r²SCAN's structures and spins, at each charge within 0.5 eV of the lowest in r²SCAN. HSE06's and rev-vdW-DF2's formation energies haven't been checked against measurements.", "r²SCAN+rVV10": {"program": "VASP, shifted towards our DFT code", "charge": -2, "energy_eV": 1.09}, "HSE06": {"program": "our DFT code", "charge": -2, "energy_eV": 1.12, "by_charge_with_fermi_level_at_valence_band_top_eV": {"−2": 1.84}}, "rev-vdW-DF2": {"program": "VASP, shifted towards our DFT code", "charge": -2, "energy_eV": 0.95}, "agreement": {"on_the_sign": "they agree", "spread_eV": 0.17, "spread_as_percent_of_the_mean_size": 16}}, "explaining_quantities": {"about": "These are for the first supercell, and the charges that came out stable, except those whose energy is only an estimate. Each functional relaxes from the last one's structure, and stops once it's predicted to gain under 8 meV more (16 in r²SCAN, after its first step), so distances may be a few hundredths of an Å off its own minimum, or still the last one's. One k-point can split bonds that should be equal, by as much as 6% for a soft centre in a narrow gap, and so a splitting of that size doesn't show a real distortion. A guest's move off its site may be false too. Orbitals are Kohn–Sham ones at the supercell's one k-point, which misses the band edges, and count from that functional's own valence-band top with no correction for the cell's charge, so they aren't transition levels. The nearest atoms needn't all be bonded.", "host_band_edges_on_r²SCAN+rVV10's_structure_with_the_mean_potentials_aligned": {"r²SCAN+rVV10": {"valence_band_top_eV": 0.0, "conduction_band_bottom_eV": 0.52}, "HSE06": {"valence_band_top_eV": -0.11, "conduction_band_bottom_eV": 0.61}}, "host_static_permittivity_in_r²SCAN_principal_values": [39.2, 105.8, 105.8], "r²SCAN+rVV10": {"moments_and_shares": "within VASP's atomic spheres", "nearest_atoms_of_the_replaced_atom_Å": {"Ge": [2.8, 2.86, 2.86, 3.17, 3.18, 3.23]}, "by_charge": {"-2": {"nearest_atoms_Å": {"Ge": [2.54, 2.6, 2.6, 2.61, 2.8, 2.81]}, "guest_off_its_site_Å": 0.15, "largest_move_of_a_host_atom_Å": 0.51, "the_cell's_moment_μB": 0, "highest_filled_orbital": {"eV": -0.36, "percent_on_the_guest": 2}, "lowest_empty_orbital": {"eV": 0.85, "percent_on_the_guest": 0}}}}, "HSE06": {"moments_and_shares": "Hirshfeld's and Voronoi's, in our DFT code", "nearest_atoms_of_the_replaced_atom_Å": {"Ge": [2.8, 2.86, 2.86, 3.18, 3.18, 3.23]}, "by_charge": {"-2": {"nearest_atoms_Å": {"Ge": [2.55, 2.6, 2.6, 2.6, 2.81, 2.81]}, "guest_off_its_site_Å": 0.14, "largest_move_of_a_host_atom_Å": 0.53, "the_cell's_moment_μB": 0, "highest_filled_orbital": {"eV": -0.42, "percent_on_the_guest": 4}, "lowest_empty_orbital": {"eV": 1.11, "percent_on_the_guest": 2}}}}, "DD-RSH-CAM": {"moments_and_shares": "Hirshfeld's and Voronoi's, in our DFT code", "nearest_atoms_of_the_replaced_atom_Å": {"Ge": [2.81, 2.87, 2.87, 3.17, 3.17, 3.22]}, "by_charge": {"-2": {"no_atom_moved_in_this_functional": true, "nearest_atoms_Å": {"Ge": [2.55, 2.6, 2.61, 2.61, 2.8, 2.8]}, "guest_off_its_site_Å": 0.15, "largest_move_of_a_host_atom_Å": 0.51, "the_cell's_moment_μB": 0, "highest_filled_orbital": {"eV": -0.41, "percent_on_the_guest": 3}, "lowest_empty_orbital": {"eV": 0.88, "percent_on_the_guest": 1}}}}}, "structure": {"host": {"relaxed_in": "r²SCAN+rVV10", "relaxed_by": "our DFT code", "cell": {"a": 4.171, "c": 10.808}, "sites": [["Ge", "3a", 0, 0, 0], ["Te", "3a", 0, 0, 0.4678]], "starting_structure": "a calculated one from the Materials Project"}, "defect_in_r²SCAN+rVV10": {"supercell_vectors_Å": [[0.0, 0.0, -10.808], [10.428, 6.021, -3.603], [0.0, -12.042, -3.603]], "the_16_nearest_atoms_from_the_guest_by_charge_Å": {"-2": [["Ge", 1.83, 1.05, -1.43], ["Ge", -0.04, -2.17, -1.43], ["Ge", -1.9, 1.05, -1.43], ["Ge", -1.75, -1.01, 1.65], ["Ge", 1.87, -1.08, 1.79], ["Ge", 0.0, 2.16, 1.79], ["Te", 2.07, 3.6, -0.12], ["Te", -2.09, -3.59, -0.11], ["Te", 4.15, -0.01, -0.12], ["Te", -4.16, -0.01, -0.11], ["Te", 0.01, -2.4, 3.4], ["Te", -2.07, 1.21, 3.4], ["Te", 2.1, -3.59, -0.14], ["Te", -2.06, 3.62, -0.14], ["Te", 2.11, 1.21, 3.42], ["Te", -2.04, -1.18, -3.76]]}}}, "notes": {"on all the methods": ["Charges from 0 to −2 were calculated, in a supercell of 50 atoms whose images lie 10.8 Å apart. There, at one mean-value k-point, away from Γ, VASP relaxed 20 defect structures with PBEsol, and then, with r²SCAN+rVV10, the best at each charge that the defect held. A relaxation stops, often at its first step in the second functional, once it is predicted to gain under 4 meV more in the first or 8 meV in the second (16 after its first step), and that gain is counted. One that runs out of steps may have up to 50 meV left. The size correction (after Kumagai and Oba) uses a static permittivity of 39 to 106 by axis. Of the structures in PBEsol, 4 began from random distortions, at a charge of −2. Where PBEsol left other forms near the best there, the lowest few were relaxed in r²SCAN+rVV10 too. Last, two in PBEsol began from the best structure of a nearby charge. That stage found no clearly lower state that is counted.", "No run was made at a positive charge, since the search stops where PBEsol shows no level of the defect's own for more holes, so such a state isn't ruled out.", "Only the nearest neighbours are listed, so longer bonds may be left out.", "Every value leaves out spin–orbit coupling, which in r²SCAN+rVV10 narrows the host's gap by 0.10 eV (20%).", "The host was relaxed with its symmetry kept. On a coarser k-mesh that both codes took, VASP's gap with the supercell's PAW files differs from our DFT code's in HSE06 by −0.020 eV (−2.7%), and in DD-RSH-CAM by +0.030 eV (+5.5%).", "DD-RSH-CAM's share of exact exchange comes from the electronic permittivity in r²SCAN, and wasn't made self-consistent. Fitted to the screening in the random-phase approximation on r²SCAN's bands, its inverse range is 1.21 Å⁻¹.", "The search can still miss a lower structure. In 91 settled defects of a random sample, twelve further random starting structures at each charge that they held lowered the least energy at some Fermi level by over 0.1 eV in 11, in r²SCAN's first supercell. The median of those falls was 0.4 eV (17% of the gap), and the largest 1.9 eV. Counting unstable charges too, 27 of 424 states fell by over 0.1 eV. This record's values include no such further random structures.", "To scale any error here, 0.1 eV is 14% of this crystal's gap in HSE06. The tests and other runs of ours that the methods' notes cite mostly used earlier builds of the programs."], "on r²SCAN+rVV10": ["Aligned by the mean electrostatic potential, HSE06's valence-band top lies 0.11 eV below r²SCAN+rVV10's, and its conduction-band bottom 0.09 eV above r²SCAN+rVV10's, whose gap is 0.52 eV with the supercell's settings. Unless it is said below, a deep level stays put while those edges move, so its depth changes by that edge's shift.", "With r²SCAN+rVV10, VASP also relaxed the states that are stable or nearly so in a larger supercell, of 100 atoms whose images lie 14.0 Å apart, and corrected them likewise. That changed their energies by +0.08 eV at −2. In that cell they and the perfect crystal were last relaxed with four k-points in place of one, which by itself changed their energies by up to 0.02 eV. One k-point had distorted the perfect crystal there, by 0.06 Å (root mean square), which the four undid. The first supercell keeps such a distortion, of 0.04 Å in r²SCAN+rVV10, so its structures are less sure. The results include those changes, while the structures are the first cell's. Any other charge takes the change of the nearest one that was repeated. Counting from the valence-band top, the first cell alone gave (0/−1) shallow, under 0.01 eV from the valence-band top by a hydrogen-like model; (−1/−2) shallow, under 0.01 eV from the valence-band top by a hydrogen-like model.", "The level (0/−1) is shallow: no deeper state of its hole was found by a search that began in PBEsol, and a hydrogen-like model with a calculated band mass of 0.18 free-electron masses binds it by under 0.01 eV. The level (−1/−2) is shallow: no deeper state of its hole was found by a search that began in PBEsol, and a hydrogen-like model with a calculated band mass of 0.18 free-electron masses binds it by under 0.01 eV.", "At a charge of −2, it has 6 Ge at 2.54 to 2.81 Å, where Te had 6 Ge at 2.81 to 3.23 Å.", "At a charge of 0 it or the atoms near it can rearrange, but the best such structure that was found misses being stable by 0.71 eV where it comes nearest: it has 5 Ge at 2.55 to 2.75 Å, where Te had 6 Ge at 2.81 to 3.23 Å (of which 1 Ge is now 3.93 Å away), and lies 0.7 Å off the site.", "The chemical potentials rest on energies at 0 K in r²SCAN+rVV10, by our DFT code, of the elements, the host and any competing phases, each relaxed within its symmetry and searched for lower magnetic states in small cells. Those phases were picked from lists of known and predicted crystals by earlier calculations and learned potentials' estimates, so one may have been missed. Unmeasured cells that seem to be only the host with a little of the guest weren't counted.", "The potentials depend on a compound of which our lists have no measured structure. If it isn't really so stable, the defect would usually cost less."], "on HSE06": ["Our DFT code then relaxed the perfect cell and three of the defect's structures in HSE06, on the same lattice but without dispersion forces. The perfect cell's atoms moved by up to 0.01 Å, which gained 0.01 eV, and the defect's structures were given the same moves beforehand. The valence-band top and the gap of 0.72 eV are HSE06's by our DFT code for the crystal's own cell, whose atoms were relaxed likewise, but on a k-mesh and with its symmetry kept. That hardly changed the gap.", "At each structure's end our DFT code searched for a lower electronic state, with the net spin free. The atoms were held in that search, so it can miss a state that is lower only once they have moved. For the states that count it found none more than 0.03 eV lower.", "With r²SCAN+rVV10, VASP also relaxed the states that are stable or nearly so in a larger supercell, of 100 atoms whose images lie 14.0 Å apart, and corrected them likewise. That changed their energies by +0.08 eV at −2. In that cell they and the perfect crystal were last relaxed with four k-points in place of one, which by itself changed their energies by up to 0.02 eV. One k-point had distorted the perfect crystal there, by 0.06 Å (root mean square), which the four undid. The first supercell keeps such a distortion, of 0.04 Å in r²SCAN+rVV10, so its structures are less sure. HSE06 wasn't run in that cell, and its energies at those charges are given the same changes. Any other charge takes the change of the nearest one that was repeated.", "As the Fermi level rises through the gap, the defect's charge goes from 0 to −1, then −2. (0/−1) is shallow: no deeper state of its hole was found, and a hydrogen-like model with a calculated band mass of 0.18 free-electron masses binds it by under 0.01 eV. (−1/−2) is shallow: no deeper state of its hole was found, and a hydrogen-like model with a calculated band mass of 0.18 free-electron masses binds it by under 0.01 eV. No positive state was found to be stable in the gap.", "Counting from the valence-band top, the study from r²SCAN+rVV10's energies, in the same gap, has (0/−1) shallow, under 0.01 eV from the valence-band top by a hydrogen-like model; (−1/−2) shallow, under 0.01 eV from the valence-band top by a hydrogen-like model.", "At a charge of −2, it has 6 Ge at 2.55 to 2.81 Å, where Te had 6 Ge at 2.81 to 3.24 Å.", "At a charge of 0 it can rearrange, but the best such structure that was found misses being stable by 0.46 eV where it comes nearest: it has 5 Ge at 2.53 to 2.76 Å, where Te had 6 Ge at 2.81 to 3.24 Å (of which 1 Ge is now 3.99 Å away), and lies 0.8 Å off the site.", "The defect's own relaxation in HSE06 gained 0.02 eV at 0, 0.01 eV at −1 and 0.01 eV at −2.", "A shallow level's depth isn't the hybrid's own, since the model takes the mass and permittivity that the study in r²SCAN used."], "on DD-RSH-CAM": ["Our DFT code then relaxed the perfect cell and three of the defect's structures in DD-RSH-CAM, on the same lattice but without dispersion forces. The perfect cell's atoms moved by up to 0.01 Å, which gained 0.01 eV, and the defect's structures were given the same moves beforehand. The valence-band top and the gap of 0.54 eV are DD-RSH-CAM's by our DFT code for the crystal's own cell, whose atoms were relaxed likewise, but on a k-mesh and with its symmetry kept. That narrowed the gap by 0.01 eV. DD-RSH-CAM's share of exact exchange falls from 100% at short range to 3% at long range, which is the inverse of the crystal's electronic permittivity, and is half way between at 0.4 Å.", "At each structure's end our DFT code searched for a lower electronic state, with the net spin free. The atoms were held in that search, so it can miss a state that is lower only once they have moved. For the states that count it found none more than 0.03 eV lower.", "With r²SCAN+rVV10, VASP also relaxed the states that are stable or nearly so in a larger supercell, of 100 atoms whose images lie 14.0 Å apart, and corrected them likewise. That changed their energies by +0.08 eV at −2. In that cell they and the perfect crystal were last relaxed with four k-points in place of one, which by itself changed their energies by up to 0.02 eV. One k-point had distorted the perfect crystal there, by 0.06 Å (root mean square), which the four undid. The first supercell keeps such a distortion, of 0.04 Å in r²SCAN+rVV10, so its structures are less sure. DD-RSH-CAM wasn't run in that cell, and its energies at those charges are given the same changes. Any other charge takes the change of the nearest one that was repeated.", "As the Fermi level rises through the gap, the defect's charge goes from 0 to −1, then −2. (0/−1) is shallow: no deeper state of its hole was found, and a hydrogen-like model with a calculated band mass of 0.18 free-electron masses binds it by under 0.01 eV. (−1/−2) is shallow: no deeper state of its hole was found, and a hydrogen-like model with a calculated band mass of 0.18 free-electron masses binds it by under 0.01 eV. No positive state was found to be stable in the gap.", "Counting from the valence-band top, the study from r²SCAN+rVV10's energies, in HSE06's gap of 0.7 eV, has (0/−1) shallow, under 0.01 eV from the valence-band top by a hydrogen-like model; (−1/−2) shallow, under 0.01 eV from the valence-band top by a hydrogen-like model.", "At a charge of −2, it has 6 Ge at 2.55 to 2.80 Å, where Te had 6 Ge at 2.82 to 3.22 Å.", "At a charge of 0 it can rearrange, but the best such structure that was found misses being stable by 0.63 eV where it comes nearest: it has 5 Ge at 2.54 to 2.74 Å, where Te had 6 Ge at 2.82 to 3.22 Å (of which 1 Ge is now 3.94 Å away), and lies 0.7 Å off the site.", "In DD-RSH-CAM some of the charge is in a band at a charge of −1, so that state is left out.", "The defect's own relaxation in DD-RSH-CAM gained 0.01 eV at 0 and 0.00 eV at −2.", "These further numbers aren't settled. A state at a charge of −1 isn't counted, since some of the charge is in a band. If it is counted, then by DD-RSH-CAM's own states, at 0, −1 and −2, (−1/−2) lies 0.29 eV inside the valence band. The energy of so spread a hole depends on the cell. At its one k-point, the perfect crystal's highest filled level lies 0.46 eV below the valence-band top, and the hole gains up to 0.05 eV by exchange with itself.", "A shallow level's depth isn't the hybrid's own, since the model takes the mass and permittivity that the study in r²SCAN used."]}, "run_times": ["HSE06 single point, with a search for lower states, in our DFT code (50 atoms): 167 s on 8 vCPUs (AMD EPYC).", "HSE06 relaxation, with a search for lower states, in our DFT code (50 atoms): 144 s on 8 vCPUs (AMD EPYC).", "HSE06 band edges of the host in our DFT code (2 atoms): 6 s on 16 vCPUs (AMD EPYC).", "HSE06 relaxation of the host's own cell in our DFT code (2 atoms): 12 s on 8 vCPUs (AMD EPYC).", "HSE06 band edges of the host in our DFT code (2 atoms): 37 s on 8 vCPUs (Intel Xeon).", "HSE06 relaxation, with a search for lower states, in our DFT code, 3 runs (50 atoms): 16 to 18 s each on one H200.", "DD-RSH-CAM single point, with a search for lower states, in our DFT code (50 atoms): 220 s on 8 vCPUs (AMD EPYC).", "DD-RSH-CAM relaxation, with a search for lower states, in our DFT code (50 atoms): 124 s on 8 vCPUs (AMD EPYC).", "DD-RSH-CAM band edges of the host in our DFT code (2 atoms): 9 s on 16 vCPUs (AMD EPYC).", "DD-RSH-CAM relaxation of the host's own cell in our DFT code (2 atoms): 9 s on 8 vCPUs (AMD EPYC).", "DD-RSH-CAM band edges of the host in our DFT code (2 atoms): 42 s on 8 vCPUs (Intel Xeon).", "DD-RSH-CAM relaxation, with a search for lower states, in our DFT code, 3 runs (50 atoms): 15 to 22 s each on one H200.", "HSE06 single point of a reference in our DFT code, 2 runs (2 to 3 atoms): 7 to 22 s each on 8 vCPUs (AMD EPYC).", "r²SCAN+rVV10 single point, with a search for lower states, in our DFT code, 2 runs (50 atoms): 33 to 101 s each on 8 vCPUs (AMD EPYC, Intel Xeon).", "r²SCAN+rVV10 single point of a reference in our DFT code, 2 runs (2 to 3 atoms): 5 to 9 s each on 8 vCPUs (AMD EPYC, Intel Xeon)."]}